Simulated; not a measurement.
{"formula": "Sc12IrIn3", "space_group": "P4/mmm", "property": "orbital make-up of the electronic states", "method": {"name": "r²SCAN, with Löwdin's projections of the states", "program": "our DFT code", "known_error": "In our tests on 61 crystals, our DFT code and VASP agreed within 0.05 eV on a centre and 1 point on a share nine times in ten, but another choice of orbitals often changes a share by 10 to 60% of itself, and typically moves a centre by 0.1 eV, or by 0.3 for an early metal's d and 0.7 for a metal's p."}, "notes": ["Our DFT code projects the states on free atoms' orbitals, made orthogonal by Löwdin's method, and our own script averages over energy, so counts and shares are approximate.", "A shell's centre is the mean energy of the middle 80% of its filled states, over all its element's atoms, and its marks are the means around their 10% and 90% points. Its count includes its share of the bonds, so a formally empty shell has one too.", "Energies are from the Fermi level, and states are counted down to −12 eV, or −17 for Sc 3d, In 5s and In 5p. A shell may have gaps between its marks, so its centre is a mean and needn't be a level. Weight in a distant band can pull a mark far out, and the centre too.", "Densities of states are of both spins, and are converged to about 5%, except beside narrow peaks and in dips. Those at the Fermi level are averaged over about 0.1 eV, so beside a steep edge they take in its tail.", "The rest of the states lies in shells that aren't named, such as most elements' outer s, or in no orbital, as between the atoms. Most metals' empty p shells aren't projected on, so their neighbours' counts and shares take in part of that weight.", "The d shell of Sc is wide enough to take in part of the neighbours' states, so its weight in the filled states and at the Fermi level can be too high.", "These states are calculated without spin–orbit coupling, which would split In 5p and Ir 5d.", "The remaining notes are on the crystal's structure and ground state.", "r²SCAN can give a metal moments that are too large, or that the real one lacks, and can choose the wrong order."], "caution": "The crystal's structure or ground state is in some doubt; see the notes after the results.", "structure": {"cell": {"a": 4.533, "c": 17.357}, "sites": [["Sc", "1a", 0, 0, 0], ["Sc", "1b", 0, 0, 0.5], ["Sc", "2g", 0, 0, 0.2401], ["Sc", "4i", 0, 0.5, 0.1056], ["Sc", "4i", 0, 0.5, 0.3695], ["Ir", "1c", 0.5, 0.5, 0], ["In", "1d", 0.5, 0.5, 0.5], ["In", "2h", 0.5, 0.5, 0.2409]], "relaxed_in": "r²SCAN", "starting_structure": "a calculated one from the Alexandria database"}, "values": {"filled_shells": {"Sc 3d": {"electrons_per_atom": 1.9, "centre_eV": -1.21, "lower_mark_eV": -3.3, "upper_mark_eV": -0.2}, "Ir 5d": {"electrons_per_atom": 8.0, "centre_eV": -2.69, "lower_mark_eV": -3.2, "upper_mark_eV": -1.7}, "In 5s": {"electrons_per_atom": 1.3, "centre_eV": -5.83, "lower_mark_eV": -6.8, "upper_mark_eV": -3.4}, "In 5p": {"electrons_per_atom": 2.9, "centre_eV": -1.88, "lower_mark_eV": -3.6, "upper_mark_eV": -0.7}}, "states_at_the_fermi_level_per_eV_per_atom": 0.78, "mean_states_per_eV_per_atom_in_ranges_from_the_fermi_level": {"−1.5 to 0 eV": 0.94, "−0.3 to 0 eV": 1.01, "0 to 0.3 eV": 0.75, "0 to 1.5 eV": 1.19}, "shares_at_the_fermi_level_percent": {"Sc 3d": 80, "In 5p": 6, "Ir 5d": 3, "the rest": 11}, "states_at_the_fermi_level_per_eV_per_atom_of_its_element": {"Sc 3d": 0.83, "Ir 5d": 0.31, "In 5s": 0.008, "In 5p": 0.27}}, "ground_state": {"method": "r²SCAN", "program": "our DFT code", "energy_above_hull_meV_per_atom": 77, "magnetic_order": "ferrimagnetic", "kind_of_order_is_decided_in_this_method": false}, "notes_on_the_results": {"notes": ["Within 1.5 eV of the Fermi level the density of states, per eV and atom and averaged over about 0.1 eV, is highest (1.59) at +0.95 eV. Within 1.5 eV of the Fermi level it is lowest (0.55) at −1.45 eV.", "The remaining notes are on the crystal's structure and ground state.", "The magnetic order is undecided, since the lowest states are too close to rank with confidence."]}, "run_times": {"this_property": ["Our DFT code, r²SCAN single point with density of states (16 atoms, 192 k-points, 900-point k-mesh for the density of states, spin-polarised): 49 s on 16 vCPUs (AMD EPYC)."]}}